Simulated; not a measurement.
{"material": "amorphous SiO₂/largely crystalline HfO₂ with an oxide layer of 75% Ga and 25% La", "family": "dipole layers between amorphous silica and largely crystalline hafnia", "design": {"dopant": "Ga", "codopant": "La", "share": 25}, "added_cations_1e14_per_cm2": {"Ga": 5.44, "La": 1.81}, "method": "Learned potentials made this structure. NEP89 quenched the two films, and PET-MAD relaxed them, and then, with every mass set to 25 u, melted the middle of the stack at 5000 K, held it at 3200 K for 4.5 ps, cooled it to 1400 K in 9 ps and then to 100 K, and relaxed it. r²SCAN at 500 eV (PAW, Γ point, dipole correction) then relaxed it for up to 12 steps, towards 0.12 eV/Å. Atoms tagged 0 stayed where the potentials put them, and those tagged 2 moved as one body. The undoped stacks' and crystalline oxides' values were calculated beforehand in the DFT code, with the same PAW files. A threshold shift is the vacuum step of a blank, which is the same stack with a layer of HfO₂, less this stack's.", "check_against_measurements": "This method missed its check: for six elements, differences between mean shifts were 0.32 V off, where 0.25 was allowed and predicting no change gives 0.44. That supports a large change's direction, and not its size. The other quantities are unchecked. No measured shift was compared for Ga.", "limits": "There is no silicon channel, gate metal or fixed charge, and the layer was put at the interface by hand. The potentials have no explicit long-range electrostatics. PET-MAD's energies favour large dipoles more than r²SCAN's do, so it probably exaggerates differences between layers. The slab's free faces can set its gap. The melt's height is fixed by an assumed volume for each oxide, which the added thickness mostly repeats.", "note": "This is one small glass. Its step scatters from glass to glass by 0.6 to 1.2 V, depending on the layer, so only the mean of many is a prediction. A state's shares are as the DFT code divides it among the atoms, and another division would give other shares.", "zero_of_the_shifts": "The blank only adds HfO₂ to HfO₂, which should shift nothing, yet its vacuum step lies 0.26 ± 0.05 V from that of the stack with no layer, for an unknown cause. So the zero of these shifts is unsure by about that much, and those from the blank were mostly more negative than the measured ones. This layer's mean shift is negative from the blank and positive from the stack with no layer, so the calculation doesn't show which way it moves a threshold.", "threshold_shift_of_all_cells_V": {"mean": -0.151, "standard_error": 0.07, "cells": 128, "mean_from_the_stack_with_no_layer": 0.114}, "r2SCAN": {"vacuum_step_hafnia_less_silica_eV": -1.476, "slab_gap_eV": 4.18, "highest_filled_state_shares": {"O": 0.94, "Si": 0.01, "Hf": 0.01, "Ga": 0.03, "La": 0.01}, "lowest_empty_state_shares": {"O": 0.56, "Si": 0.05, "Hf": 0.11, "Ga": 0.24, "La": 0.03}, "threshold_shift_V": 0.374, "largest_force_left_eV_per_angstrom": 0.12, "dopants": {"Ga": {"effective_coordination_number": 4.08, "oxygen_bond_angstrom": 1.851, "share_of_its_oxygens_on_Si": 0.55, "share_of_its_oxygens_on_Hf": 0.4}, "La": {"effective_coordination_number": 4.96, "oxygen_bond_angstrom": 2.424, "share_of_its_oxygens_on_Si": 0.5, "share_of_its_oxygens_on_Hf": 0.5}}, "Si_O_Si_bridges": 41, "oxygens_on_one_Si": 14, "O_O_bonds": 0}, "structure_from_the_learned_potentials": {"cell_angstrom": [10.5, 10.5, 29.0], "elements": "O Si O Si O O Si Si O Si O Si O O O O Si O O O O Si Si O O O Si O O O O O Si O O O O Si O O O O Si O O Si Si Si O O O Si O O Si O O O O O O Si Si O O O O O Si Si Si Si O O O O O Hf O Hf O Hf O O O O Hf O O O Hf O O O Hf Hf O O O O O Hf O O O Hf O O O O O Hf Hf Hf Hf Hf Hf O O Hf O O O O Hf Hf O Hf O O Hf O Hf O O O O Hf Hf Hf O O O O Ga Ga O Ga Ga La Ga O O O O Ga O O O O O O O La", "tags": "11000111100000111010100001100110101010001001010000001100100111111111110012121112111122121221121111122122122212211212212221221212222211112212121111111111111111111111", "positions_angstrom": [[2.684, 2.231, 12.186], [5.812, 0.885, 10.159], [5.775, 4.204, 5.644], [0.482, 7.724, 6.287], [7.397, 4.171, 7.654], [2.859, 3.686, 10.043], [8.404, 0.885, 14.074], [3.556, 0.04, 15.862], [8.818, 3.243, 11.164], [7.151, 4.893, 6.207], [1.87, 5.605, 8.522], [2.647, 4.184, 8.533], [4.549, 8.046, 6.545], [10.038, 4.964, 7.518], [6.609, 2.227, 9.65], [7.136, 5.172, 10.467], [6.398, 6.519, 9.946], [0.224, 9.252, 5.742], [7.563, 7.664, 9.821], [6.677, 8.81, 7.658], [7.0, 4.142, 12.938], [1.114, 0.074, 6.195], [10.056, 5.0, 5.887], [2.691, 8.866, 8.448], [0.391, 0.531, 7.563], [6.039, 6.698, 14.84], [2.564, 3.839, 11.624], [0.072, 7.45, 7.862], [1.223, 1.496, 5.414], [10.2, 5.871, 10.004], [1.987, 10.144, 12.815], [8.544, 4.627, 5.383], [3.232, 9.863, 9.672], [0.797, 4.043, 5.407], [0.366, 1.621, 12.007], [3.434, 2.932, 5.698], [6.861, 10.151, 10.006], [5.918, 7.465, 7.176], [4.088, 4.281, 7.797], [10.306, 6.548, 5.405], [3.675, 4.503, 12.544], [8.363, 1.619, 7.748], [0.286, 5.98, 8.543], [1.124, 4.582, 11.821], [2.669, 10.062, 6.248], [7.988, 4.539, 11.722], [9.507, 0.617, 8.371], [7.537, 9.067, 9.003], [5.611, 6.534, 8.468], [2.092, 7.518, 6.235], [8.942, 9.605, 8.475], [4.738, 3.371, 6.601], [8.505, 0.977, 12.453], [9.635, 1.104, 9.902], [7.131, 2.637, 8.138], [1.788, 3.089, 7.66], [9.165, 5.531, 12.283], [5.706, 2.26, 7.371], [6.842, 6.506, 6.239], [5.526, 8.871, 12.891], [4.476, 0.38, 9.329], [9.414, 1.766, 11.343], [4.477, 7.951, 11.956], [5.338, 6.876, 11.137], [5.533, 2.629, 19.334], [3.756, 8.903, 10.876], [5.422, 1.156, 11.721], [2.06, 0.313, 10.295], [1.785, 0.878, 11.814], [0.107, 5.856, 11.582], [1.808, 2.898, 6.023], [3.081, 8.616, 6.883], [3.536, 8.97, 15.63], [2.062, 9.066, 23.613], [7.401, 0.355, 18.032], [5.562, 9.064, 23.609], [1.966, 2.627, 19.001], [0.161, 6.353, 19.427], [10.37, 8.226, 19.204], [3.813, 2.667, 23.175], [3.891, 2.75, 17.388], [2.149, 3.847, 17.254], [8.347, 7.802, 14.348], [5.381, 0.091, 19.844], [3.815, 4.136, 21.784], [7.315, 4.135, 21.794], [7.71, 6.833, 16.234], [2.071, 6.623, 23.558], [2.037, 5.809, 19.976], [0.312, 4.139, 21.797], [7.312, 2.662, 23.18], [4.372, 8.067, 18.617], [6.325, 5.995, 17.579], [9.062, 6.622, 23.565], [3.872, 6.436, 19.472], [0.472, 1.354, 19.491], [8.226, 2.263, 14.845], [2.198, 0.94, 15.753], [8.466, 4.938, 15.709], [2.066, 3.815, 23.605], [7.317, 1.41, 21.594], [5.482, 4.011, 17.695], [3.821, 6.665, 21.599], [0.305, 1.413, 21.599], [3.385, 7.452, 13.041], [5.565, 5.254, 22.082], [0.31, 9.385, 21.8], [7.316, 6.663, 21.603], [2.655, 4.538, 15.466], [3.811, 9.384, 21.793], [9.061, 3.814, 23.613], [9.339, 4.069, 17.416], [9.063, 9.442, 18.357], [3.814, 7.916, 23.186], [3.82, 1.425, 19.201], [0.312, 7.918, 23.193], [9.063, 5.255, 22.089], [9.439, 2.696, 19.062], [5.564, 1.371, 23.545], [7.313, 7.915, 23.189], [3.812, 1.41, 21.594], [9.105, 0.28, 19.989], [7.315, 9.382, 21.795], [5.564, 6.62, 23.559], [5.746, 9.448, 18.118], [0.311, 2.667, 23.183], [7.436, 3.446, 17.962], [5.564, 10.498, 22.076], [0.315, 6.665, 21.608], [9.061, 9.066, 23.617], [2.061, 0.002, 22.082], [5.56, 3.813, 23.606], [7.352, 6.357, 19.369], [2.161, 0.263, 19.936], [8.829, 6.131, 17.893], [9.018, 5.373, 20.074], [2.061, 1.375, 23.55], [9.061, 0.002, 22.083], [7.501, 1.82, 19.367], [2.066, 5.255, 22.083], [5.578, 5.426, 19.931], [9.059, 1.372, 23.556], [4.212, 0.223, 17.416], [9.16, 8.393, 16.658], [0.407, 1.074, 16.084], [7.358, 3.882, 14.686], [5.772, 3.823, 15.675], [6.622, 8.478, 14.423], [1.706, 8.33, 13.052], [3.844, 6.772, 15.474], [9.845, 8.676, 14.964], [7.361, 8.304, 18.992], [6.431, 8.666, 16.363], [7.09, 10.402, 14.208], [0.708, 7.282, 11.958], [5.509, 0.206, 13.216], [9.731, 0.166, 14.832], [0.614, 5.063, 17.884], [1.004, 8.137, 14.718], [4.501, 0.739, 14.664], [0.308, 2.884, 16.511], [3.667, 5.29, 17.825], [0.009, 0.313, 17.724], [3.966, 3.122, 14.267]]}, "structure_after_r2SCAN": {"cell_angstrom": [10.5, 10.5, 29.0], "elements": "O Si O Si O O Si Si O Si O Si O O O O Si O O O O Si Si O O O Si O O O O O Si O O O O Si O O O O Si O O Si Si Si O O O Si O O Si O O O O O O Si Si O O O O O Si Si Si Si O O O O O Hf O Hf O Hf O O O O Hf O O O Hf O O O Hf Hf O O O O O Hf O O O Hf O O O O O Hf Hf Hf Hf Hf Hf O O Hf O O O O Hf Hf O Hf O O Hf O Hf O O O O Hf Hf Hf O O O O Ga Ga O Ga Ga La Ga O O O O Ga O O O O O O O La", "tags": "11000111100000111010100001100110101010001001010000001100100111111111110012121112111122121221121111122122122212211212212221221212222211112212121111111111111111111111", "positions_angstrom": [[2.72, 2.272, 12.197], [5.823, 0.888, 10.14], [5.775, 4.204, 5.644], [0.482, 7.724, 6.287], [7.397, 4.171, 7.654], [2.74, 3.576, 9.996], [8.534, 0.766, 13.935], [3.76, 0.072, 15.669], [8.913, 3.232, 11.081], [7.151, 4.893, 6.207], [1.87, 5.605, 8.522], [2.647, 4.184, 8.533], [4.549, 8.046, 6.545], [10.038, 4.964, 7.518], [6.618, 2.236, 9.646], [7.187, 5.134, 10.402], [6.439, 6.49, 9.912], [0.224, 9.252, 5.742], [7.582, 7.654, 9.803], [6.677, 8.81, 7.658], [7.055, 3.989, 12.835], [1.114, 0.074, 6.195], [10.056, 5.0, 5.887], [2.691, 8.866, 8.448], [0.391, 0.531, 7.563], [6.254, 6.521, 14.559], [2.527, 3.84, 11.568], [0.072, 7.45, 7.862], [1.223, 1.496, 5.414], [10.22, 5.896, 10.015], [2.088, 10.143, 12.83], [8.544, 4.627, 5.383], [3.254, 9.859, 9.664], [0.797, 4.043, 5.407], [0.417, 1.594, 12.027], [3.434, 2.932, 5.698], [6.864, 10.149, 10.002], [5.918, 7.465, 7.176], [4.088, 4.281, 7.797], [10.306, 6.548, 5.405], [3.757, 4.604, 12.21], [8.363, 1.619, 7.748], [0.286, 5.98, 8.543], [1.114, 4.59, 11.843], [2.669, 10.062, 6.248], [8.047, 4.495, 11.635], [9.507, 0.617, 8.371], [7.537, 9.067, 9.003], [5.611, 6.534, 8.468], [2.092, 7.518, 6.235], [8.942, 9.605, 8.475], [4.738, 3.371, 6.601], [8.533, 0.935, 12.319], [9.732, 1.103, 9.871], [7.131, 2.637, 8.138], [1.788, 3.089, 7.66], [9.163, 5.503, 12.263], [5.706, 2.26, 7.371], [6.842, 6.506, 6.239], [5.63, 8.826, 12.75], [4.492, 0.383, 9.312], [9.499, 1.755, 11.298], [4.533, 7.9, 11.885], [5.39, 6.806, 11.101], [5.842, 2.472, 19.124], [3.809, 8.864, 10.82], [5.457, 1.17, 11.706], [2.11, 0.313, 10.32], [1.86, 0.883, 11.842], [0.119, 5.876, 11.598], [1.808, 2.898, 6.023], [3.081, 8.616, 6.883], [3.735, 9.027, 15.313], [2.358, 8.944, 23.326], [7.641, 0.241, 17.767], [5.858, 8.942, 23.322], [2.22, 2.488, 18.708], [0.466, 6.237, 19.13], [10.636, 8.104, 18.899], [4.109, 2.544, 22.888], [4.186, 2.629, 17.234], [2.444, 3.644, 16.861], [8.524, 7.716, 14.072], [5.638, -0.086, 19.597], [4.111, 4.014, 21.498], [7.61, 4.013, 21.506], [7.936, 6.692, 15.964], [2.367, 6.501, 23.271], [2.331, 5.71, 19.705], [0.608, 4.017, 21.51], [7.608, 2.54, 22.893], [4.537, 7.918, 18.194], [6.57, 5.91, 17.312], [9.358, 6.5, 23.278], [4.148, 6.326, 19.192], [0.766, 1.214, 19.198], [8.443, 2.134, 14.733], [2.404, 0.968, 15.744], [8.776, 4.85, 15.457], [2.362, 3.693, 23.318], [7.612, 1.288, 21.307], [5.745, 3.896, 17.524], [4.117, 6.542, 21.312], [0.601, 1.291, 21.312], [3.485, 7.389, 12.984], [5.861, 5.131, 21.794], [0.606, 9.262, 21.513], [7.611, 6.54, 21.316], [3.128, 4.418, 15.186], [4.107, 9.262, 21.506], [9.356, 3.691, 23.326], [9.639, 3.978, 17.199], [9.3, 9.323, 18.115], [4.11, 7.793, 22.899], [4.09, 1.321, 18.957], [0.608, 7.796, 22.906], [9.358, 5.132, 21.802], [9.743, 2.557, 18.779], [5.86, 1.248, 23.258], [7.608, 7.792, 22.902], [4.107, 1.287, 21.307], [9.373, 0.162, 19.72], [7.61, 9.26, 21.508], [5.86, 6.498, 23.272], [5.982, 9.335, 17.868], [0.607, 2.544, 22.896], [7.726, 3.435, 17.828], [5.859, 10.376, 21.789], [0.61, 6.543, 21.321], [9.356, 8.944, 23.33], [2.357, -0.12, 21.795], [5.856, 3.69, 23.319], [7.648, 6.223, 19.087], [2.447, 0.126, 19.662], [9.113, 6.043, 17.614], [9.335, 5.242, 19.78], [2.357, 1.252, 23.263], [9.357, -0.12, 21.796], [7.8, 1.709, 19.102], [2.361, 5.133, 21.796], [5.858, 5.304, 19.642], [9.354, 1.249, 23.269], [4.486, 0.134, 17.194], [9.238, 8.317, 16.406], [0.589, 0.977, 15.817], [7.645, 3.763, 14.557], [6.093, 3.709, 15.549], [6.792, 8.329, 14.172], [1.858, 8.299, 13.058], [4.19, 6.813, 15.539], [9.984, 8.59, 14.745], [7.583, 8.169, 18.727], [6.513, 8.493, 16.084], [7.222, 10.298, 14.095], [0.719, 7.291, 12.016], [5.618, 0.133, 13.153], [9.897, 0.049, 14.593], [0.943, 4.921, 17.601], [1.167, 8.097, 14.716], [4.65, 0.868, 14.507], [0.514, 2.796, 16.194], [3.922, 5.146, 17.594], [0.217, 0.185, 17.445], [4.579, 3.288, 13.746]]}, "run_times": ["melt and quench of 2 cells with the learned potential PET-MAD, 64 runs (164 atoms): 2,254 to 5,695 s each on 4 vCPUs (AMD EPYC, Intel Xeon).", "r²SCAN relaxation, 128 runs (164 atoms): 129 to 1,368 s each on 16 vCPUs (AMD EPYC, Intel Xeon).", "HSE06 single point, 4 runs (164 atoms): 398 to 776 s each on 16 vCPUs (AMD EPYC)."]}